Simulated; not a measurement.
{"formula": "Ag4Al7", "space_group": "C2/m", "property": "optical response and colour of a metal", "method": {"name": "r²SCAN", "program": "dft", "known_error": "In our tests on 21 metals, its reflectance near 633 nm missed the measured one by 4 percentage points in the median, but by 19 to 28 in copper, TiN and AuAl₂, and in an earlier test by 38 in VN."}, "notes": ["The spectrum is that of independent particles, without local fields or spin–orbit coupling. The free electrons' damping isn't calculated, but taken as 0.1 eV. The transitions between bands are smeared by 0.1 eV, and their lifetimes, which would smooth peaks and dips, are left out.", "A reflectance is a flat surface's at normal incidence, and the colour is that of its mirror reflection in daylight. They and ε are means over polarisations. The film is free-standing and has that mean ε, and the sunlight is AM1.5G. The sphere is far smaller than the wavelength, and a value for a range is a mean over photon energy.", "r²SCAN puts the filled d bands of Ag too high, so any transitions from them begin too low, in a true metal by some tenths of an eV.", "The lowest plasmon is taken as the first energy at which ε₁ rises through zero with an ε₂ under 2, or under 5 if that zero is sharp. The strongest peak of energy loss can lie far higher. Over 8 eV ε₁ often grazes zero, so the plasmon can be many eV wide, and another zero could have counted. Its energy hasn't been tested against measurement."], "structure": {"cell": {"a": 18.557, "b": 2.901, "c": 6.851, "beta": 103.31}, "sites": [["Ag", "4i", 0.2767, 0, 0.1946], ["Ag", "4i", 0.3677, 0, 0.9056], ["Al", "2a", 0, 0, 0], ["Al", "4i", 0.0902, 0, 0.7284], ["Al", "4i", 0.1817, 0, 0.4511], ["Al", "4i", 0.4552, 0, 0.6334]], "relaxed_in": "r²SCAN", "starting_structure": "a calculated one from the Alexandria database"}, "values": {"unscreened_plasma_energy_of_free_electrons_eV": 6.7, "least_unscreened_plasma_energy_over_polarisations_eV": 6.26, "polarisation_of_plasmon_and_onset": "in the direction in which the crystal conducts best", "lowest_plasmon_eV": 13.88, "interband_onset_eV": null, "reflectance_percent": {"450 nm": 78, "550 nm": 79, "633 nm": 79, "650 nm": 79}, "permittivity_at_633_nm": {"ε1": -30, "ε2": 30}, "interband_ε2": {"0.5 eV": 138, "0.75 eV": 99, "1 eV": 71, "1.25 eV": 57, "1.5 eV": 49, "2 eV": 28, "3 eV": 12, "5 eV": 2.5}, "plasmonic_quality_−ε1/ε2_at_633_nm": 1.0, "colour_CIELAB": {"L*": 91, "a*": 0, "b*": 0, "C*": 0}, "sunlight_absorbed_by_an_opaque_piece_percent": 20, "daylight_through_a_10_nm_film_percent": 12, "width_of_hyperbolic_range_eV": 0.0, "absorption_of_a_small_sphere_in_water_um2_per_um3": {"400 to 700 nm": 6.8, "700 to 1350 nm": 1.9}, "mean_interband_ε2_from_800_to_2500_nm": 78}, "ground_state": {"method": "r²SCAN", "program": "dft", "energy_above_hull_meV_per_atom": 17, "magnetic_order": "none"}, "notes_on_the_results": {"notes": ["The free electrons' plasma energy is 6.70 eV (7.1 along b, 6.7 at 8° from c and 6.3 nearly perpendicular to the bc plane). The plasmon is given for light polarised in the direction in which the crystal conducts best. With the transitions between bands, the lowest plasmon lies at 13.88 eV, where that polarisation's ε₁ rises through zero and ε₂, with the free electrons' part, is 0.86.", "For light polarised in the direction in which the crystal conducts best, the ε₂ of the transitions between bands is already over 1 at 0.3 eV, the lowest energy that is looked at, so no onset is given. A clear window, in which it stays under 1 just above the plasmon, is looked for only where the plasmon lies under 5 eV.", "At 633 nm, by axis, ε is −42 + 30i along b, −30 + 32i at 29° from a and −18 + 28i at 43° from c. Depending on the polarisation, the reflectance runs from 73 to 85%, a contrast of 12 points.", "The absorption of a small sphere of it in water has no strong, clear peak between 0.5 and 5 eV, but rises to 128 μm² per μm³ by 5 eV. The sphere's plasmon needs ε₁ near −3.5 and a small ε₂."]}, "run_times": {"this_property": ["r²SCAN single point with independent-particle optics (11 atoms, 405 k-points, 105 bands, k·p interpolation between the k-points): 45 s on 16 vCPUs (AMD EPYC)."]}}